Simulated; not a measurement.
{"formula": "ScCo", "space_group": "Pm-3m", "property": "surface energy and work function", "of": {"face": "(1 0 0)", "terminations": ["Co, with Sc at 1.55 Å beneath it as cut", "Sc, with Co at 1.55 Å beneath it as cut"]}, "method": {"name": "r²SCAN on a slab", "program": "dft", "known_error": "In our r²SCAN tests on four faces of Fe and Ni, work functions were 0.25 to 1.0 eV too low, and Fe's mean surface energy matched measurement; other magnets' are untested."}, "notes": ["The slab was started in the crystal's magnetic order, and no other was tried at the face.", "The surface stress is rough: in our test on one face of a metal, it went from 0.8 to 1.9 N/m with the mesh and the thickness.", "The moments are sizes, for each element's outermost atoms, however deep those lie. Each is within a sphere whose radius is about 0.4 of its atom's shortest bond, so a change in that bond at the face changes the value by that alone.", "The cut breaks 40.0 Sc–Co (2.72 Å), 10.0 Co–Co (3.09 Å) and 10.0 Sc–Sc (3.09 Å) bonds per nm², for the two new faces together.", "The slab's two sides differ, so its energy and stress are their means, and any pair of numbers is in the order of the terminations.", "The slab is bare and stoichiometric. A learned potential (PET-OMat) chose its cut and starting positions, from which r²SCAN relaxed it, with its middle held. A reconstruction may have been missed, and no other thickness was tried.", "The remaining notes are on the crystal's structure and ground state.", "r²SCAN can give a metal moments that are too large, or that the real one lacks, and can choose the wrong order."], "caution": "The crystal's structure or ground state is in some doubt; see the notes after the results.", "structure": {"cell": {"a": 3.138}, "sites": [["Sc", "1a", 0, 0, 0], ["Co", "1b", 0.5, 0.5, 0.5]], "relaxed_in": "r²SCAN", "starting_structure": "a measured one from the Crystallography Open Database", "slab": {"atoms": 12, "thickness_A": 18.5, "surface_cell": {"a": 3.16, "b": 3.16, "gamma": 90.0}}}, "values": {"mean_surface_energy_J_per_m2": 2.16, "work_function_eV": [4.16, 3.31], "mean_tensile_surface_stress_averaged_over_directions_N_per_m": 0.4, "outer_atoms_move_out_from_slab_middle_A": [{"Co": -0.12}, {"Sc": -0.06}], "moment_within_spheres_of_topmost_atoms_μB": [{"Co": 1.63}, {"Co": 1.21}], "their_moment_within_spheres_in_the_crystal_μB": [{"Co": 1.18}, {"Co": 1.18}]}, "ground_state": {"method": "r²SCAN", "program": "dft", "energy_above_hull_meV_per_atom": 0, "magnetic_order": "antiferromagnetic"}, "notes_on_the_results": {"notes": ["Another cut of this face gives 2.23 J/m².", "The remaining notes are on the crystal's structure and ground state.", "In its magnetic order, a distortion strains the crystal by up to 1.5%, which is averaged out in the structure that is given."]}, "run_times": {"this_property": ["The learned potential PET-OMat, first guess at the structure, which DFT may not use (4 atoms): 9 s on 4 vCPUs (AMD EPYC).", "The learned potential PET-OMat, screening and relaxations of candidate slabs, 3 runs (at most 96 atoms): from 21 s (1 face) to 86 s (7 faces) on 16 vCPUs, summing to 2.7 min.", "r²SCAN relaxation in a fixed cell (20 atoms, 54 k-points, spin-polarised, cell with vacuum, 4 steps): 1.9 min on 4 vCPUs (AMD EPYC 9R45).", "r²SCAN relaxation in a fixed cell, 3 runs (spin-polarised, cell with vacuum): from 24 s (12 atoms, 144 k-points, 4 steps) to 21 min (48 atoms, 25 k-points, 8 steps) on 16 vCPUs, summing to 23 min.", "r²SCAN single point, 3 runs (spin-polarised): from 35 s (4 atoms, 3,564 k-points) to 9.7 min (20 atoms, 117 k-points, cell with vacuum) on 4 vCPUs, summing to 11 min.", "r²SCAN single point, 3 runs (spin-polarised): from 25 s (8 atoms, 1,782 k-points) to 90 s (24 atoms, 162 k-points, cell with vacuum) on 16 vCPUs (AMD EPYC), summing to 2.5 min.", "r²SCAN single point, 2 runs (spin-polarised): 6 s (8 atoms, 1,764 k-points) and 16 s (48 atoms, 49 k-points, cell with vacuum) on one H100 GPU.", "Together these used 8.5 vCPU-hours and 22 s of an H100.", "These runs were for 4 cuts of its faces together."]}}